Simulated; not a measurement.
{"formula": "PtAuIn", "space_group": "Pmc2_1", "property": "Bader charges", "method": {"name": "r²SCAN, with Bader's analysis of the density", "program": "our DFT code", "known_error": "In our tests on over 100 crystals, our DFT code's and VASP's mean charges of an element differed by 0.01 e in the median, and by about 0.3 e at most, in perchlorates, where our DFT code's match a calculation with all the electrons."}, "notes": ["A Bader charge is not an oxidation state: in a salt it's usually smaller, and in an alloy it also counts how the atoms share the space.", "Our own script averages the atoms' charges, and gives any maximum of the density on a bond between two like atoms of a non-metal or metalloid to those atoms.", "Electrons between the atoms, as in an electride, count as an atom's unless the density has a maximum there.", "The values leave out spin–orbit coupling."], "structure": {"cell": {"a": 5.788, "b": 4.652, "c": 9.324}, "sites": [["Pt", "4c", 0.25, 0.0085, 0], ["Au", "2a", 0, 0.0517, 0.2501], ["Au", "2b", 0.5, 0.4927, 0.5333], ["In", "2a", 0, 0.4926, 0.4962], ["In", "2b", 0.5, 0.0052, 0.7512]], "relaxed_in": "r²SCAN", "starting_structure": "a calculated one from the Alexandria database"}, "values": {"mean_charges_e": {"Pt": -0.58, "Au": -0.36, "In": 0.93}, "mean_basin_volumes_Å3": {"Pt": 19.5, "Au": 24.7, "In": 18.6}}, "ground_state": {"method": "r²SCAN", "program": "our DFT code", "energy_above_hull_meV_per_atom": 62, "magnetic_order": "none"}, "run_times": {"this_property": ["Our DFT code, r²SCAN single point with Bader charges (12 atoms, 378 k-points): 38 s on 16 vCPUs (Intel Xeon)."]}}